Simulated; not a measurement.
{"formula": "SrV2As2", "space_group": "I4/mmm", "property": "electric field gradients and quadrupole couplings", "method": {"name": "r²SCAN", "program": "dft", "known_error": "In our tests on 74 crystals, none a known magnet or with a U, 83 quadrupole couplings lay typically 10% from the measured ones, but small ones can be far off, and in four salts with nearly degenerate d orbitals Fe's Mössbauer splittings were mostly 1.6 to 3 times too large."}, "notes": ["The gradients are for atoms at rest. Vzz is the tensor's principal value of largest size. A coupling is the size of eQVzz/h, for the isotope's tabulated quadrupole moment Q (Stone, IAEA, INDC(NDS)-0833, 2021).", "The gradients are those of the magnetic state, whose order, uneven filling of the orbitals or slight distortion can give a site a gradient or an asymmetry that the structure's symmetry forbids. Where it makes a site's atoms differ, the largest is given. An NQR line leaves out the hyperfine field of that order, which would split it."], "caution": "Some of these results are doubtful; see the notes after them.", "values": {"sites": {"Sr": {"Vzz_1e21_V_per_m2": -3.64, "asymmetry": 0.0, "isotope": "87Sr", "quadrupole_coupling_size_MHz": 26.8, "highest_NQR_line_MHz": 4.47}, "V": {"Vzz_1e21_V_per_m2": 1.23, "asymmetry": 0.0, "isotope": "51V", "quadrupole_coupling_size_MHz": 1.55, "highest_NQR_line_MHz": 0.333}, "As": {"Vzz_1e21_V_per_m2": 1.95, "asymmetry": 0.0, "Vzz_axis": "along c", "isotope": "75As", "quadrupole_coupling_size_MHz": 14.7, "highest_NQR_line_MHz": 7.33}}}, "structure": {"cell": {"a": 3.933, "c": 13.322}, "sites": [["Sr", "2a", 0, 0, 0], ["V", "4d", 0, 0.5, 0.25], ["As", "4e", 0, 0, 0.368]], "relaxed_in": "r²SCAN", "starting_structure": "a calculated one from the Alexandria database"}, "ground_state": {"method": "r²SCAN", "program": "dft", "energy_above_hull_meV_per_atom": 21, "magnetic_order": "antiferromagnetic"}, "notes_on_the_results": {"notes": ["By Löwdin's projections, As's p orbital along the axis of Vzz holds 1.30 electrons, and the two across it 1.34 each on average. These counts move charge from anions to cations, so they compare only between sites with like neighbours, and to about 0.03 electron. In our tests an imbalance of under 0.2 electron followed the gradient poorly.", "At Sr and V, a coarser mesh of k-points may change the gradient by up to a quarter, or by 0.04 × 10²¹ V/m² where it is small.", "The remaining notes are on the crystal's structure and ground state.", "Only some starts reach its moments, and DFT often gives such a metal moments that the real one lacks, so this one's may not be real."]}, "run_times": {"this_property": ["r²SCAN single point with electric field gradients, 2 runs (10 atoms, spin-polarised): 23 s (972 k-points) and 33 s (1,936 k-points) on 16 vCPUs (AMD EPYC).", "r²SCAN single point (10 atoms, 512 k-points, spin-polarised): 18 s on 16 vCPUs (AMD EPYC).", "Together these used 20 vCPU-minutes."]}}